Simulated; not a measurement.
{"material": "amorphous Zn₃₅In₂₆Si₂₆Hf₁₃ oxide", "nominal_atomic_percent": {"Hf": 5.16, "In": 10.32, "O": 60.32, "Si": 10.32, "Zn": 13.89}, "how_its_cells_were_made": "The learned potential PET-MAD-S 1.6 cooled 6 melts of about 97 atoms (starting temperature 3400 to 4300 K) at 76 to 94 K/ps, with its pressure corrected to DFT's, to 45% of their starting temperature, and then to 300 K in a few ps. VASP, in r²SCAN+rVV10 without spin, then relaxed each glass's atoms and volume at 0 K. Springs kept the hot anions from pairing. So fast a quench leaves more disorder than a real glass has, and the composition may really crystallise or unmix.", "cell": "Number 4 of 6. One cell's values scatter about the glass's.", "atoms_in_the_cell": {"Hf": 5, "In": 10, "O": 58, "Si": 10, "Zn": 13}, "structure": {"method": "A learned potential's quench, last relaxed in r²SCAN+rVV10 by our DFT code.", "cubic_cell_side_angstrom": 10.565, "positions_angstrom": {"Hf": [[7.7, 9.93, 0.97], [0.3, 9.89, 1.66], [6.21, 8.13, 5.86], [5.88, 0.47, 4.3], [5.84, 0.12, 8.73]], "In": [[3.21, 9.05, 3.34], [4.87, 1.21, 1.21], [0.61, 9.18, 6.46], [5.25, 2.49, 6.43], [7.96, 3.89, 5.47], [3.6, 10.03, 6.51], [2.5, 8.91, 10.02], [1.7, 4.02, 5.24], [9.82, 4.69, 2.6], [8.37, 0.29, 6.73]], "O": [[5.03, 4.65, 9.26], [5.23, 6.39, 5.92], [9.97, 0.07, 5.17], [8.81, 3.32, 1.13], [4.05, 10.5, 10.11], [1.17, 10.53, 10.44], [2.84, 5.88, 4.93], [7.16, 8.94, 9.59], [7.63, 1.05, 8.52], [3.98, 1.19, 5.37], [6.47, 2.43, 4.71], [6.11, 8.81, 1.53], [5.1, 8.87, 7.62], [0.16, 5.41, 4.39], [9.58, 2.48, 3.62], [1.88, 8.7, 1.76], [0.74, 4.22, 7.05], [7.53, 9.7, 4.88], [2.77, 3.32, 3.47], [6.58, 6.49, 8.54], [6.95, 0.66, 2.59], [7.78, 8.3, 7.12], [9.85, 9.89, 7.85], [4.89, 9.19, 4.83], [0.87, 3.7, 1.69], [9.71, 7.88, 4.72], [8.69, 5.72, 6.07], [0.46, 7.04, 6.62], [4.71, 1.78, 8.32], [2.14, 9.44, 5.06], [4.17, 0.34, 2.96], [9.1, 2.27, 6.1], [8.98, 9.3, 2.66], [3.26, 4.91, 1.47], [9.34, 0.66, 0.7], [9.73, 6.19, 1.02], [9.02, 6.95, 9.18], [6.52, 4.11, 7.09], [1.13, 2.03, 5.27], [10.05, 2.37, 8.94], [5.7, 3.06, 1.65], [7.26, 7.5, 4.02], [2.23, 9.47, 7.93], [6.05, 6.19, 1.18], [3.74, 4.08, 6.48], [4.26, 7.4, 2.62], [9.55, 8.76, 0.36], [6.53, 0.75, 0.04], [6.19, 0.37, 6.53], [3.03, 2.33, 0.91], [0.48, 4.74, 9.44], [3.19, 6.36, 7.63], [7.87, 4.57, 3.44], [0.98, 7.41, 9.8], [7.66, 4.19, 9.47], [1.03, 0.79, 2.7], [4.19, 7.63, 10.47], [2.06, 2.66, 8.71]], "Si": [[10.05, 7.32, 10.43], [5.15, 7.56, 1.24], [8.45, 8.65, 4.02], [6.52, 4.81, 8.56], [7.72, 7.74, 8.64], [10.01, 6.43, 5.51], [2.47, 3.52, 1.86], [3.8, 5.73, 6.25], [0.62, 3.43, 8.48], [10.14, 1.68, 4.94]], "Zn": [[5.1, 4.52, 0.68], [2.52, 1.33, 3.95], [6.97, 6.07, 2.81], [10.2, 0.44, 9.32], [8.14, 2.27, 9.94], [1.19, 6.16, 8.2], [3.34, 5.8, 3.12], [7.39, 2.72, 2.5], [2.55, 1.24, 9.88], [9.33, 4.66, 10.3], [3.7, 3.52, 8.53], [10.28, 2.06, 1.77], [4.63, 7.21, 8.64]]}}, "density": {"method": "The volume that VASP's r²SCAN+rVV10 gave after the learned potential's quench.", "known_error": "It was 4% from the measured density (root mean square) in 45 oxide glasses and dense films.", "g_per_cm3": 5.77}, "thermal_conductivity": {"method": "Calculated by the harmonic theory of Allen and Feldman, in r²SCAN+rVV10 without spin, by our plane-wave PAW DFT code. That relaxed the cell's atoms again at its volume, to 0.003 eV/Å, and found its force constants by perturbation theory, at 500 eV and Γ. They were interpolated to 4×4×4 wavevectors, with the long-ranged forces of the Born charges. A mode's diffusivity sums its couplings to the others by the heat flux, and we gave that sum's delta function a Gaussian's standard deviation of 1.2 meV, which is four spacings of the lower half of the modes. The modes have Bose–Einstein statistics, and the structure is frozen at every temperature. Anharmonicity, the long free paths of sound waves, any electrons' heat and a film's interfaces are left out.", "known_error": "It usually reads low, and it failed its check on films. For about 55 bulk oxide glasses at room temperature, it gave a median 0.8 of the measured value, and 0.65 to 1.1 for eight in ten. About a quarter of those were measured as diffusivities, which we multiplied by our own heat capacities. For 19 oxide and nitride films the median was 0.8 too, but that range was 0.5 to 1.6, and it predicted the changes between one laboratory's films no better than assuming none. In–Zn and In–Ga–Zn oxides read 0.45 to 0.75, and no oxide of Hf or Zr could be checked. Other temperatures are nearly unchecked, and the cold values can be much lower still, as Si₃N₄'s was at 100 K.", "at_300_k_w_per_m_k": 0.693, "along_x_y_and_z_at_300_k_w_per_m_k": [0.722, 0.674, 0.683], "by_temperature_w_per_m_k": {"100 K": 0.389, "150 K": 0.51, "200 K": 0.593, "250 K": 0.651, "300 K": 0.693, "400 K": 0.747, "500 K": 0.778, "600 K": 0.797}}, "dielectric_response": {"method": "Perturbation theory in r²SCAN+rVV10 by our DFT code, on a shifted 2×2×2 mesh, with the ions' part from the harmonic modes at Γ. One soft mode can dominate that part in a cell.", "known_error": "These weren't themselves checked against measurements. In 356 oxide cells both constants were a median 2% above those of a method in VASP, whose static constant erred by about 25% against measured oxides. That one was 1.6 to 1.8 times too high for five of nine films with much La or Zr, and only 0.4 to 0.6 of the four highest measured constants, those of Nb₂O₅, SrTa₂O₆, LaLuO₃ and a bismuth borate.", "electronic_dielectric_constant": 3.6, "static_dielectric_constant": 11.7, "mean_born_charges_e": {"Hf": 4.7, "In": 3.22, "O": -2.03, "Si": 3.37, "Zn": 2.18}}, "run_times": ["r²SCAN+rVV10 relaxation, perturbation theory with a field and Allen–Feldman sums in our DFT code (96 atoms): 618 s on 16 vCPUs (AMD EPYC)."]}